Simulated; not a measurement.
{"formula": "BeI2", "space_group": "I4_1/acd", "property": "relaxed structure and ground state", "method": {"name": "optB86b-vdW", "program": "VASP 6.6.1", "in_general": "The crystal is relaxed with density functional theory in VASP, a plane-wave PAW code, using optB86b-vdW, a nonlocal van der Waals functional, with spin. DFT starts from a learned potential's guess (PET-MAD or PET-OMat) where that lies near the starting structure, and from the starting structure too where the guess goes far. A few collinear magnetic orders are tried wherever a moment survives, and the relaxation keeps the starting symmetry unless such an order lowers it. All this is at 0 K, for perfectly ordered crystals, without zero-point energy, spin–orbit coupling or a Hubbard U. VASP gives the energies, forces and stresses, and our own optimiser moves the atoms and the cell, with the stress corrected for the finite cutoff.", "caveats": ["Spin–orbit coupling, which is left out, may narrow this gap. In our tests on 207 iodides, pooled over methods from PBE and r²SCAN to hybrids and G₀W₀, it took 0.2 eV off the gap in the median, and up to 0.5."]}, "values": {"volume_Å3_per_atom": 32.56, "density_g_per_cm3": 4.47, "formation_energy_eV_per_atom": -0.568, "band_gap_eV": 3.87, "least_direct_gap_eV": 3.87, "magnetic_order": "none"}, "structure": {"origin_choice": 2, "cell": {"a": 12.054, "c": 21.516}, "sites": [["Be", "32g", 0.0985, 0.1257, 0.312], ["I", "16d", 0, 0.25, 0.0068], ["I", "16e", 0.2119, 0, 0.25], ["I", "32g", 0.0241, 0.0164, 0.8758]], "relaxed_in": "optB86b-vdW", "starting_structure": "a measured one from the Crystallography Open Database", "before_relaxation": {"space_group": "I4_1/acd", "origin_choice": 2, "cell": {"a": 12.19, "c": 21.325}, "sites": [["Be", "32g", 0.094, 0.127, 0.3118], ["I", "16d", 0, 0.25, 0.0073], ["I", "16e", 0.2057, 0, 0.25], ["I", "32g", 0.0277, 0.0202, 0.8757]]}}, "measured": ["Measured at an unlisted temperature: a = 12.190 Å and c = 21.325 Å (Zhurnal Neorganicheskoi Khimii 45, 1619, 2000; COD 1526855). The relaxed volume is 1.3% smaller. In the measured cell, the relaxed fractional coordinates put every atom within 0.08 Å of its measured place."], "notes_on_the_results": {"notes": ["Relaxed BeI₂: space group I4_1/acd, 48 atoms in the primitive cell, 32.56 Å³ per atom, 4.47 g/cm³", "Neighbours: Be has 4 I at 2.41 to 2.44 Å [BeI₄ tetrahedron, angles 104 to 113°]. I1 has 2 Be at 2.42 Å (105° apart). I2 has 2 Be at 2.44 Å (112° apart). I3 has 2 Be at 2.41 and 2.43 Å (105° apart). The shortest Be–Be distance is 3.82 Å.", "Formation energy: −0.568 eV per atom, from hcp Be (space group P6_3/mmc) and solid I₂ (space group Cmce).", "Magnetism: no moments survive from a start with parallel spins.", "Band gap (optB86b-vdW): 3.87 eV, direct, at Γ. Spin–orbit coupling, which is left out, may narrow this gap. In our tests on 207 iodides, pooled over methods from PBE and r²SCAN to hybrids and G₀W₀, it took 0.2 eV off the gap in the median, and up to 0.5."]}, "run_times": {"this_calculation": ["The learned potential PET-MAD, first guess at the structure, which DFT may not use (48 atoms): 15 s on 4 vCPUs (AMD EPYC).", "VASP, optB86b-vdW single point, 2 runs (48 atoms): 4.1 min (16 k-points) and 4.8 min (9 k-points, spin-polarised, light settings) on 32 vCPUs (AMD EPYC).", "The learned potential PET-OMat, finite-difference Hessian to precondition DFT's relaxation (48 atoms): 13 s on 4 vCPUs (AMD EPYC).", "VASP, optB86b-vdW relaxation (48 atoms, 9 k-points, 5 steps): 17 min on 32 vCPUs (AMD EPYC).", "VASP, optB86b-vdW single point with band energies (48 atoms, 2×2×2 k-mesh, bands at 18 k-points): 10 min on 32 vCPUs (AMD EPYC).", "Together these used 19 vCPU-hours."]}}